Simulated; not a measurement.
{"formula": "CaPd2Sn2", "space_group": "C2/m", "property": "plasma frequency and Fermi velocity", "method": {"name": "r²SCAN", "program": "The DFT code and BoltzTraP2 26.3.1", "known_error": "In our tests on 28 metals, its plasma frequencies missed the measured ones by 13% in the median and were mostly too high, most of all in the magnets Fe and FeSn, at 1.7 and 2.6 times the measured."}, "notes": ["BoltzTraP2 interpolated the bands from 582 irreducible k-points. The sums over the Fermi surface are at 300 K, without spin–orbit coupling. The plasma frequency is Drude's, unscreened. All electrons are taken to have one mean free path λ, which isn't calculated. Correlations that make electrons heavier are left out."], "caution": "The crystal's structure or ground state is in some doubt; see the notes after the results.", "structure": {"cell": {"a": 6.28, "b": 7.186, "c": 5.66, "beta": 116.5}, "sites": [["Ca", "2a", 0, 0, 0], ["Pd", "4h", 0, 0.202, 0.5], ["Sn", "4i", 0.392, 0, 0.7118]], "relaxed_in": "r²SCAN", "starting_structure": "a calculated one from the Alexandria database"}, "values": {"plasma_frequency_eV": 4.77, "rms_fermi_velocity_1e5_m_per_s": 7.94, "resistivity_times_mean_free_path_1e-16_ohm_m2": 17.9, "lowest_plasma_frequency_eV": 4.22, "highest_plasma_frequency_eV": 5.27, "resistivity_times_mean_free_path_along_best_axis_1e-16_ohm_m2": 15.9, "resistivity_times_mean_free_path_along_worst_axis_1e-16_ohm_m2": 21.6}, "ground_state": {"method": "r²SCAN", "program": "dft", "energy_above_hull_meV_per_atom": 17, "magnetic_order": "none"}, "notes_on_the_results": {"notes": ["The plasma frequency is 5.27 eV at 14° from the normal to the ab plane, 4.76 along b and 4.22 at 14° from a, with a root mean square of 4.77. On their own k-mesh, these sums have 0.32 states per eV and atom at the Fermi level.", "The resistivity times λ is 15.9 × 10⁻¹⁶ Ω m² at 17° from the normal to the ab plane, 17.2 along b and 21.6 at 17° from a, with a harmonic mean of 17.9.", "The remaining notes are on the crystal's structure and ground state.", "Another structure of this formula, one from Alexandria in space group P4/nmm, lies 5 meV per atom below the crystal."]}, "run_times": {"this_property": ["r²SCAN single point with band energies (5 atoms, 448 k-points, bands at 227 k-points): 29 s on 4 vCPUs (Intel Xeon).", "r²SCAN single point with band energies, 2 runs (5 atoms, 448 k-points): 7 s (bands at 320 k-points) and 25 s (bands at 582 k-points) on 16 vCPUs.", "BoltzTraP2, band interpolation and Boltzmann transport, 2 runs (5 atoms, 4 bands): 9 s (227 irreducible k-points) and 9 s (582 irreducible k-points) on 4 vCPUs (AMD EPYC).", "Together these used 12 vCPU-minutes."]}}